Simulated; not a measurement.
{"formula": "Ba3CaAu", "space_group": "Pm-3m", "property": "Mössbauer parameters", "of": {"nucleus": "197Au"}, "method": {"name": "r²SCAN", "program": "dft", "known_error": "In our tests on ten salts, and no alloy, its splittings missed the measured ones by 0.4 mm/s on average, and by as much where they were small."}, "notes": ["The parameters are for atoms at rest. They are calculated with harder PAW data than usual. Velocities are for the γ ray of 77.3 keV.", "The line was fitted to shifts from −1.47 to +2.45 mm/s, so one outside that range may be further off.", "The values leave out spin–orbit coupling."], "structure": {"cell": {"a": 6.458}, "sites": [["Ba", "3c", 0, 0.5, 0.5], ["Ca", "1a", 0, 0, 0], ["Au", "1b", 0.5, 0.5, 0.5]], "relaxed_in": "r²SCAN", "starting_structure": "a calculated one from the Alexandria database"}, "values": {"sites": {"Au": {"isomer_shift_mm_per_s": null, "quadrupole_splitting_mm_per_s": 0}}}, "ground_state": {"method": "r²SCAN", "program": "dft", "energy_above_hull_meV_per_atom": 68, "magnetic_order": "none"}, "notes_on_the_results": {"notes": ["At Au the isomer shift comes out as +9.23 mm/s.", "By Löwdin's projections, Au's d orbitals hold 9.68 electrons. These counts move charge from anions to cations, so they compare only between sites with like neighbours, and to about 0.03 electron.", "The isomer shift is against a source in Pt, from the density at the nucleus by a straight line that is fitted to the measured shifts of 12 sites. It misses those by nearly a fifth of their range, so the shift isn't given as a value."]}, "run_times": {"this_property": ["r²SCAN single point with electric field gradients, 2 runs (5 atoms, 800 eV cutoff): 48 s (686 k-points) and 73 s (1,458 k-points) on 4 vCPUs (Intel Xeon).", "r²SCAN single point (5 atoms, 500 k-points): 15 s on 4 vCPUs (Intel Xeon).", "Together these used 9.1 vCPU-minutes."]}}